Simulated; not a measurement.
{"formula": "CsPaOSe2", "space_group": "P2_1/m", "property": "spin–orbit splittings at the band edges", "method": {"name": "r²SCAN with spin–orbit coupling", "program": "dft", "known_error": "In our tests on 11 semiconductors with no atom heavier than tellurium, r²SCAN's split-off energies were typically 5% under the measured ones (in Carrier and Wei, arXiv:cond-mat/0403409), while its gaps are usually too narrow, and its spin splittings have had only one test against measurement (Sakano et al., arXiv:1205.3005)."}, "notes": ["The bands, and so the gap, were made self-consistent with spin–orbit coupling, with no atom moved.", "The crystal has an inversion, which with time reversal keeps every level twofold, so no band's spins are split.", "Coordinates of k are in the reciprocal axes of the conventional cell.", "The remaining notes are on the crystal's structure and ground state.", "Few compounds of Pa have been made, so a missing competing phase is likelier than usual.", "The gap in r²SCAN+rVV10 is typically 20 to 30% too narrow, by our tests.", "With spin–orbit coupling a gap in r²SCAN+rVV10 is usually too narrow, so it needn't be nearer the real one than the gap without."], "values": {"r²SCAN_gap_without_the_coupling_eV": 2.24, "r²SCAN_gap_with_the_coupling_eV": 2.05, "valence_top_at": "near k = (0.21, 0, 0.04)", "conduction_bottom_at": "near k = (0, 0.42, 0.5)", "valence_spin_splitting_meV": 0, "valence_spin_splitting_coefficient_α_eV_Å": 0, "conduction_spin_splitting_meV": 0, "conduction_spin_splitting_coefficient_α_eV_Å": 0}, "structure": {"cell": {"a": 8.067, "b": 4.305, "c": 9.522, "beta": 105.86}, "sites": [["Cs", "2e", 0.1869, 0.25, 0.3128], ["Pa", "2e", 0.3119, 0.25, 0.8276], ["O", "2e", 0.073, 0.25, 0.7755], ["Se", "2e", 0.6607, 0.25, 0.3563], ["Se", "2e", 0.6803, 0.25, 0.9613]], "relaxed_in": "r²SCAN+rVV10", "starting_structure": "a calculated one from the Alexandria database"}, "ground_state": {"method": "r²SCAN+rVV10", "program": "dft", "energy_above_hull_meV_per_atom": 36, "magnetic_order": "none"}, "notes_on_the_results": {"notes": ["Without the coupling, neither edge is a threefold level that lies clear of the other bands, so no split-off energy is given."]}, "run_times": {"this_property": ["r²SCAN single point, 2 runs (10 atoms): 18 s (32 k-points) and 40 s (120 k-points) on 4 vCPUs (Intel Xeon).", "r²SCAN single point with band energies (10 atoms, 32 k-points, bands at 73 k-points): 9 s on 16 vCPUs (AMD EPYC).", "r²SCAN single point with band energies (10 atoms, 32 k-points, bands at 30 k-points): 30 s on 4 vCPUs (Intel Xeon).", "r²SCAN+SOC single point with band energies (10 atoms, 32 k-points, with a search for the band edges over many further k-points): 23 s on 16 vCPUs (Intel Xeon).", "Together these used 14 vCPU-minutes."]}}